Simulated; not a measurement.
{"formula": "MgMn5Ti(PO4)6", "space_group": "P1", "property": "Bader charges", "method": {"name": "r²SCAN+U (U = 1.7 eV on Mn and 1.4 eV on Ti), with Bader's analysis of the density", "program": "our DFT code", "known_error": "In our tests on over 100 crystals, our DFT code's and VASP's mean charges of an element differed by 0.01 e in the median, and by about 0.3 e at most, in perchlorates, where our DFT code's match a calculation with all the electrons."}, "notes": ["Sites are numbered by element in the order of the structure's list, and are given only where an element's atoms differ by 0.05 e or more.", "A Bader charge is not an oxidation state: in a salt it's usually smaller, and in an alloy it also counts how the atoms share the space.", "Our own script averages the atoms' charges, and gives any maximum of the density on a bond between two like atoms of a non-metal or metalloid to those atoms.", "The remaining notes are on the crystal's structure and ground state.", "In our tests on oxides of divalent Mn or Ni, the gap in r²SCAN with a U was mostly too narrow, by up to 1.8 eV.", "r²SCAN+U can choose the wrong magnetic order, or give one to a crystal that really has none."], "caution": "The crystal's structure or ground state is in some doubt; see the notes after the results.", "structure": {"cell": {"a": 8.461, "b": 8.688, "c": 8.696, "alpha": 60.55, "beta": 59.08, "gamma": 62.25}, "sites": [["Mg", "1a", 0.0022, 0.002, -0.0014], ["Mn", "1a", 0.2102, 0.9625, 0.2299], ["Mn", "1a", 0.262, 0.5867, 0.8907], ["Mn", "1a", 0.3214, 0.2861, 0.4979], ["Mn", "1a", 0.7524, 0.138, 0.3749], ["Mn", "1a", 0.8007, 0.7804, 0.0148], ["Ti", "1a", 0.6885, 0.4967, 0.7118], ["P", "1a", 0.0043, 0.3936, 0.8866], ["P", "1a", -0.0075, 0.1019, 0.6124], ["P", "1a", 0.4872, 0.8823, 0.822], ["P", "1a", 0.4916, 0.5834, 0.4236], ["P", "1a", 0.5236, 0.1782, 0.1189], ["P", "1a", 1.0024, 0.6789, 0.3076], ["O", "1a", 0.0265, 0.5273, 0.9358], ["O", "1a", -0.0128, 0.919, 0.7864], ["O", "1a", 0.1817, 0.53, 0.3277], ["O", "1a", 0.1893, 0.3302, 0.7326], ["O", "1a", 0.1817, 0.1285, 0.5609], ["O", "1a", 0.2799, 0.9434, 0.9565], ["O", "1a", 0.3032, 0.7202, 0.4143], ["O", "1a", 0.3598, 0.1218, 0.1617], ["O", "1a", 0.4916, 0.7155, 0.7938], ["O", "1a", 0.492, 0.5454, 0.6192], ["O", "1a", 0.5097, 0.3722, 0.961], ["O", "1a", 0.5195, 0.3938, 0.4229], ["O", "1a", 0.539, 0.0322, 0.6307], ["O", "1a", 0.5165, 0.2004, 0.2887], ["O", "1a", 0.6268, 0.8231, 0.9163], ["O", "1a", 0.6687, 0.6441, 0.2611], ["O", "1a", 0.7209, 0.0407, 0.0596], ["O", "1a", 0.8198, 0.629, 0.4656], ["O", "1a", 0.8381, 0.4929, 0.8138], ["O", "1a", 0.8265, 0.2626, 0.6781], ["O", "1a", 0.9767, 0.8748, 0.29], ["O", "1a", 0.9743, 0.0907, 0.4532], ["O", "1a", 0.9526, 0.2241, 0.062], ["O", "1a", 1.0101, 0.7168, 0.1053]], "relaxed_in": "r²SCAN+U (U = 1.7 eV on Mn and 1.4 eV on Ti)", "starting_structure": "a calculated one from the Materials Project"}, "values": {"mean_charges_e": {"Mg": 1.78, "Mn": 1.76, "Ti": 2.48, "P": 3.89, "O": -1.52}, "charges_of_unlike_sites_e": {"Mn1": 1.61, "Mn2": 1.62, "Mn3": 1.97, "Mn4": 1.63, "Mn5": 1.95, "O1": -1.54, "O2": -1.51, "O3": -1.53, "O4": -1.49, "O5": -1.49, "O6": -1.6, "O7": -1.55, "O8": -1.56, "O9": -1.5, "O10": -1.49, "O11": -1.5, "O12": -1.47, "O13": -1.55, "O14": -1.47, "O15": -1.49, "O16": -1.45, "O17": -1.59, "O18": -1.44, "O19": -1.45, "O20": -1.47, "O21": -1.59, "O22": -1.56, "O23": -1.6, "O24": -1.52}, "mean_basin_volumes_Å3": {"Mg": 5.0, "Mn": 10.1, "Ti": 6.7, "P": 2.8, "O": 15.5}}, "ground_state": {"method": "r²SCAN+U", "program": "our DFT code", "energy_above_hull_meV_per_atom": 43, "magnetic_order": "ferrimagnetic", "kind_of_order_is_decided_in_this_method": false}, "notes_on_the_results": {"notes": ["The remaining notes are on the crystal's structure and ground state.", "The crystal's relaxation moved far from the starting structure.", "The magnetic order is undecided, since the lowest states are too close to rank with confidence."]}, "run_times": {"this_property": ["Our DFT code, r²SCAN+U single point with Bader charges (37 atoms, 144 k-points, spin-polarised): 5.2 min on 16 vCPUs (AMD EPYC)."]}}